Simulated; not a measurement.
{"formula": "K2NpI4Cl2", "space_group": "C2/m", "property": "a calculation that gave no result", "of": {"calculation": "an absorption spectrum", "settings": {"gap": "HSE06", "wavelength": 589, "thickness": 500}}, "method": {"name": "an absorption spectrum, for the crystal as relaxed in r²SCAN+rVV10", "program": "dft"}, "notes": ["The remaining notes are on the crystal's structure and ground state.", "A partly filled 5f shell has several states in r²SCAN, and a calculation can end in one that is up to 0.1 eV per atom above the lowest, with another gap and another ranking of the magnetic orders.", "The ground state's moments on neptunium are the spins alone, without the orbital moments that spin–orbit coupling brings. The real moments on neptunium, and their order, may be quite different, or they may vanish.", "With moments on an open 5f shell, the gap in r²SCAN+rVV10 was typically one to two thirds of HSE06's in our tests, both without spin–orbit coupling, which may narrow them.", "r²SCAN+rVV10 can choose the wrong magnetic order, or give one to a crystal that really has none."], "caution": "The crystal's structure or ground state is in some doubt; see the notes after the results.", "structure": {"cell": {"a": 13.081, "b": 8.238, "c": 8.15, "beta": 128.54}, "sites": [["K", "4i", 0.2505, 0, 0.7854], ["Np", "2a", 0, 0, 0], ["I", "8j", 0.0423, 0.2564, 0.2974], ["Cl", "4i", 0.2448, 0, 0.1698]], "relaxed_in": "r²SCAN+rVV10", "starting_structure": "a calculated one from the Alexandria database"}, "ground_state": {"method": "r²SCAN+rVV10", "program": "dft", "energy_above_hull_meV_per_atom": 37, "magnetic_order": "antiferromagnetic"}, "notes_on_the_results": {"notes": ["The electrons settled in another state when the spectrum was calculated.", "The remaining notes are on the crystal's structure and ground state.", "The crystal's relaxation moved far from the starting structure."]}, "run_times": {"this_calculation": ["r²SCAN+rVV10 single point with independent-particle optics (18 atoms, 64 k-points, 1 k-point for the optics, 56 empty bands, spin-polarised): 6.2 min on 16 vCPUs (Intel Xeon)."]}}